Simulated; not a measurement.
{"formula": "C5H9N3O2", "space_group": "P2_1/c", "property": "band gap", "method": {"name": "HSE06, without phonons or spin–orbit coupling, but for the values that name the coupling", "program": "dft", "known_error": "In our tests on crystals of molecules or rare-gas atoms, HSE06's gap was 2 to 4.6 eV narrower than our G₀W₀'s and 3.8 narrower than one measured band gap, though 0.3 above one edge of absorption."}, "notes": ["Coordinates of k are in the reciprocal axes of the conventional cell."], "caution": "The crystal's structure or ground state is in some doubt; see the notes after the results.", "values": {"band_gap_eV": 5.65, "gap_type": "indirect", "valence_top_at": "zone-boundary point k = (0.5, 0.5, −0.5)", "conduction_bottom_at": "Γ", "least_direct_gap_eV": 5.69, "least_direct_gap_at": "Γ", "band_gap_with_spin_orbit_eV": 5.65}, "structure": {"cell": {"a": 7.269, "b": 7.69, "c": 11.648, "beta": 93.97}, "sites": [["C", "4e", 0.156, 0.0903, 0.4326], ["C", "4e", 0.2198, 0.7055, 0.8564], ["C", "4e", 0.2221, 0.1394, 0.0419], ["C", "4e", 0.3329, 0.5903, 0.0489], ["C", "4e", 0.3264, 0.0834, 0.7258], ["H", "4e", 0.0762, 0.7236, 0.8261], ["H", "4e", 0.128, 0.0846, 0.9746], ["H", "4e", 0.2745, 0.6757, 0.3962], ["H", "4e", 0.191, 0.0515, 0.7553], ["H", "4e", 0.1858, 0.0903, 0.1252], ["H", "4e", 0.2985, 0.673, 0.7828], ["H", "4e", 0.3639, 0.1038, 0.0263], ["H", "4e", 0.3666, 0.2137, 0.7535], ["H", "4e", 0.43, 0.5072, 0.2617], ["O", "4e", 0.0647, 0.1473, 0.349], ["O", "4e", 0.411, 0.7207, 0.0873], ["N", "4e", 0.1976, 0.1734, 0.536], ["N", "4e", 0.2359, 0.572, 0.9434], ["N", "4e", 0.3254, 0.0693, 0.6017]], "relaxed_in": "r²SCAN+rVV10", "starting_structure": "a measured one from the Crystallography Open Database"}, "ground_state": {"method": "r²SCAN+rVV10", "program": "dft", "energy_above_hull_meV_per_atom": 194, "band_gap_eV": 4.59, "magnetic_order": "none"}, "notes_on_the_results": {"notes": ["Spin–orbit coupling doesn't change the gap in r²SCAN on this structure, and so is taken not to change HSE06's.", "The remaining notes are on the crystal's structure and ground state.", "Its volume ends 9% smaller than in the measured structure from which it began. The calculation leaves out thermal and zero-point expansion.", "Learned potentials relaxed some other structures of this formula and put them higher, and DFT didn't calculate them, so one may still be lower."]}, "run_times": {"this_property": ["HSE06 single point with band energies (76 atoms, 12 k-points, bands at 7 k-points): 41 s on 32 vCPUs (Intel Xeon).", "r²SCAN single point, 2 runs (76 atoms): 7 s (18 k-points) and 24 s (60 k-points) on 16 vCPUs.", "r²SCAN single point with band energies, 2 runs (76 atoms, 18 k-points): 17 s (bands at 22 k-points) and 72 s (bands at 69 k-points) on 16 vCPUs (Intel Xeon).", "r²SCAN+SOC single point with band energies (76 atoms, 18 k-points, with a search for the band edges over many further k-points): 65 s on 16 vCPUs (Intel Xeon).", "Together these used 71 vCPU-minutes.", "Of these, the runs added for a study of the band edges with spin–orbit coupling (methods run: r²SCAN, r²SCAN+SOC) used 49 vCPU-minutes.", "A calculation may also rest on runs that weren't added for it."]}}